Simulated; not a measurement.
{"formula": "ScInS2", "space_group": "R-3m", "property": "self-trapping of a carrier as a small polaron", "of": {"carrier": "electron"}, "method": {"name": "r²SCAN supercell at one k-point, searched from several distortions in PBEsol, with the carrier's self-interaction avoided by taking its energy from an orbital of the distorted, neutral cell and its forces from a run with a twentieth of it", "program": "VASP 6.6.1, with our DFT code for the permittivities", "known_error": "In 34 cases in oxides and halides, of which only three were free holes, it agreed with measurement on whether a carrier traps itself."}, "notes": ["A starting distortion around a single atom was calculated for In and Sc, and for no other element."], "caution": "The crystal's structure or ground state is in some doubt; see the notes after the results.", "values": {"trapping_energy_eV": 0.0}, "structure": {"cell": {"a": 3.753, "c": 22.289}, "sites": [["Sc", "3a", 0, 0, 0], ["In", "3b", 0, 0, 0.5], ["S", "6c", 0, 0, 0.2691]], "relaxed_in": "r²SCAN", "starting_structure": "a calculated one from the Alexandria database"}, "ground_state": {"method": "r²SCAN", "program": "our DFT code", "energy_above_hull_meV_per_atom": 49, "magnetic_order": "none"}, "notes_on_the_results": {"notes": ["The supercell has 48 atoms, and its images lie 10.8 Å apart. In that cell, at one mean-value k-point, away from Γ, VASP relaxed three starting distortions with PBEsol, in which none bound the electron, and then the likeliest of them with r²SCAN. In r²SCAN, at that k-point, the undistorted cell's lowest empty orbital is 49% on Sc, 36% on In and 14% on S, counting only what lies within spheres about the atoms, which would miss much of it if it is s-like.", "No self-trapped electron was found. From the likeliest starting structure it spread too far to count as localised in both functionals, even when the forces that it exerts on the atoms were artificially increased. So the trapping energy is given as 0. A large polaron, wider than the cell, isn't ruled out.", "The remaining notes are on the crystal's structure and ground state.", "Another structure of this formula, one built by analogy with a form of TlScS₂, in space group P6_3/mmc, lies 7 meV per atom below the crystal.", "At its size, the gap in r²SCAN is typically 20 to 40% too narrow, by our tests, and can be under half the real one."]}, "run_times": {"this_property": ["Our DFT code, r²SCAN single point, 2 runs (4 atoms): 4 s (100 k-points) and 4 s (400 k-points) on 4 vCPUs (Intel Xeon).", "Our DFT code, r²SCAN DFPT Γ-point phonons, permittivity and Born charges with their ground state (4 atoms, 196 k-points, further k-points of its own for the field's response): 45 s on 4 vCPUs (Intel Xeon).", "Our DFT code, r²SCAN DFPT Γ-point phonons with their ground state (4 atoms, 722 k-points): 26 s on 16 vCPUs (Intel Xeon).", "pydefect, finite-size charge corrections: 3 s on 4 vCPUs (AMD EPYC)."]}}